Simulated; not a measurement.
{"step": "TiF2* → TiF* + F*", "face": "TiN(100)", "about": "Part of a network of reactions for the thermal atomic layer deposition of TiN on itself. The slab was cut from the crystal at rev-vdW-DF2's lattice (a = 4.230 Å), and is 6.4 Å thick, with its lowest 50% of atoms held and N and Ti outermost. In rev-vdW-DF2 it had the lowest surface energy of 6 endings with the film's own formula, of 6 low-index faces that aren't polar, each in its smallest cell. In rev-vdW-DF2's tests of this slab with Cl, CO and an adatom, a finer k-mesh than the energies' moved an energy of adsorption by up to 0.03 eV (1.4%), a wider cell (where the site was the same) by 0.010 eV (0.5%), and more held layers by 0.12 eV (6.2%), where the percentages are of those energies' mean size. Its low work function can bring the program's warning of density in the vacuum, but 7.5 Å more vacuum moved the energies of NH₃, NH₂ and Br by under 0.001 eV (0.1% of their binding). Vibrations are taken on a rigid slab, so by the reduced mass the stretch of a bond to one of its N, other than H's, can be a quarter or more too low.", "method": "Plane-wave PAW DFT in our DFT code. rev-vdW-DF2 made the structures and vibrations, from starts that learned potentials proposed, and r²SCAN+rVV10, optB88-vdW and RPBE are single points on those structures. optB88-vdW is close kin to rev-vdW-DF2, so their agreement shows little, and RPBE has no dispersion, so it binds large fragments too weakly. A star marks what is adsorbed. Each fragment is alone in its cell on a clean face, where a film that grows is crowded and rough. Energies are electronic, with no zero-point energy unless they say so. The slab is Ti48N48, with its lowest 48 atoms held, in a cell of 1.07 nm² by 22.5 Å, with a dipole correction. Its k-mesh is 2×2 shifted for structures and 3×3 for energies, which are extrapolated from a Gaussian smearing of 0.2 eV. Each energy had a search for lower electronic states. rev-vdW-DF2's also tested for a magnet, and the other methods have spin only where it found one. Wavenumbers are with the slab held still, so by the reduced mass the stretch of a bond to one of its atoms is too low, by up to about half where that atom is much the lighter. Reactants and products are each at their lowest found, and apart, from runs that aren't among those timed here. Atoms count as bonded within 1.22 times the sum of their covalent radii plus 0.1 Å, and hollows of different stacking aren't told apart.", "search": "The learned potential PET-MAD began 18 scans and 40 guesses with the bonds half made, and refined the lowest, which it also tried at 24 other places. Another learned potential climbed from 32 copies of the lowest tops. DFT tried 1 of the lowest paths, and a lower one may exist. Moves between sites and conformers are taken to be faster than the step. One calculator jumped between all these structures, which is the likely cause of any warning on its trajectory's energy.", "known_errors": ["Against 15 barriers of small molecules on Ru, Rh, Ir and NiAl, derived from measurements (three are those of functionals that match molecular beams, one of them RPBE), the mean absolute error was 0.41 eV (46% of the mean size) in rev-vdW-DF2, 0.50 (55%) in r²SCAN+rVV10, 0.35 (39%) in optB88-vdW and 0.16 (18%) in RPBE. On average rev-vdW-DF2 put the 7 from the gas 0.56 eV (77%) too low, the 5 splittings on the surface 0.29 eV (31%) too low and the 3 recombinations 0.28 eV (22%) too high. In rev-vdW-DF2, 29 differences between them of over 0.2 eV (0.87 on average) were 58% off, and 86% had the right sign. So rev-vdW-DF2 missed our pass mark (0.2 eV and 25%, with differences under 50% off and 85% right in sign). RPBE met it. Trends between faces are barely tested. No measured case had a halogen, a precursor or a large ligand, or was on Mo or a silicide.", "In all 26 whole reactions that were checked against tabulated enthalpies (of metal halides, carbonyls and RuO₄), all four methods put the way from the gaseous precursor to the film too far uphill, by a mean 1.6 to 1.9 eV a molecule (47% to 57% of the mean size). Their spread doesn't show this error, and how it's shared among the steps is unknown.", "A random 162 steps were searched again on PET-MAD alone, about three times as hard and from another seed. In rev-vdW-DF2 its top was over 0.1 eV lower (about 14% of a typical barrier) in 24, and that much higher in 11. Only 10 of the lower ones were converged saddles that lead to the products, and those were at most 0.5 eV lower.", "As a test of the program alone, VASP made r²SCAN+rVV10 single points on the same structures for 1099 steps of smaller fragments without spin. Its barriers differed from our DFT code's by a mean 0.004 eV (0.6% of their mean size), and by at most 0.03."], "outcome": "The top is a saddle that was converged on DFT's forces, with a negative curvature along its mode. DFT relaxations from its two sides gave the structures before and after it. Those could stop at 0.05 eV/Å, so either may be a shelf and no true minimum.", "top_above_the_reactants_eV": {"rev-vdW-DF2": 1.56, "r²SCAN+rVV10": 1.68, "optB88-vdW": 1.56, "RPBE": 1.32, "range": "0.36 eV, 24% of their mean size (0.12 eV without RPBE)"}, "reaction_energy_eV": {"rev-vdW-DF2": 1.51, "r²SCAN+rVV10": 1.62, "optB88-vdW": 1.51, "RPBE": 1.22, "range": "0.40 eV, 27% of their mean size (0.11 eV without RPBE)", "signs": "agree"}, "rates": {"about": "By transition-state theory, at kT/h over the highest in free energy of the top and the two sides, with no tunnelling, diffusion or count of equivalent paths. Where two fragments meet, a constant is per site, and is to be multiplied by both coverages. The adsorbate's atoms vibrate harmonically on a rigid slab, with imaginary modes and those under 50 cm⁻¹ raised to that, which understates the entropy of what is loosely bound.", "°C": [200, 300, 400], "forward": {"rev-vdW-DF2_zero_point_change_to_the_top_eV": -0.02, "rev-vdW-DF2_prefactor_over_the_top_at_300_°C_per_s": "2.0e+13", "log10_rate_constant_per_s": {"rev-vdW-DF2": [-3.1, -0.2, 1.9], "r²SCAN+rVV10": [-4.3, -1.2, 1.0], "optB88-vdW": [-3.1, -0.2, 1.8], "RPBE": [-0.5, 1.9, 3.7], "range": [3.8, 3.1, 2.7], "range_without_RPBE": [1.2, 1.0, 0.9]}}, "backward": {"rev-vdW-DF2_zero_point_change_to_the_top_eV": -0.02, "rev-vdW-DF2_prefactor_over_the_top_at_300_°C_per_s": "4.6e+12", "log10_rate_constant_per_s": {"rev-vdW-DF2": [12.3, 12.4, 12.4], "r²SCAN+rVV10": [12.2, 12.3, 12.4], "optB88-vdW": [12.3, 12.4, 12.5], "RPBE": [11.8, 11.9, 12.1], "range": [0.5, 0.5, 0.4], "range_without_RPBE": [0.1, 0.1, 0.1]}}}, "in_rev-vdW-DF2": {"apart": {"TiF2*": "Ti to 1 N and 4 Ti; F to 1 Ti (×2)", "TiF*": "Ti to 2 N and 2 Ti", "F*": "F to 1 Ti"}, "along_the_path": {"before": {"eV_against_the_top_on_the_structures_mesh": -1.58, "parting_Ti1–F3_Å": 1.9, "bonded": "Ti to 1 N and 4 Ti; F to 1 Ti (×2)"}, "top": {"eV_against_the_top_on_the_structures_mesh": 0.0, "parting_Ti1–F3_Å": 2.82, "bonded": "Ti to 2 N and 2 Ti; F to 1 Ti"}, "after": {"eV_against_the_top_on_the_structures_mesh": -0.02, "parting_Ti1–F3_Å": 3.26, "bonded": "Ti to 2 N and 2 Ti; F to 1 Ti"}}, "at_the_top": {"bonds_to_the_slab_Å": {"Ti1–N(s)": [2.07, 2.16], "Ti1–Ti(s)": [2.48, 2.54], "F3–Ti(s)": [1.89]}, "own_bonds_Å": {"Ti1–F2": 1.82}, "bader_charge_e": -0.05, "bader_charges_e": {"Ti1": 1.37, "F2": -0.7, "F3": -0.72}, "work_function_eV": {"clean": 3.17, "with_it": 4.47}, "d_band_centre_of_the_bonded_atoms_when_clean_eV": 0.79, "largest_move_of_a_slab_atom_Å": 0.28, "wavenumbers_cm-1": "40i 51 66 146 164 233 247 453 657", "structure_Å": "Ti1 0.00 0.00 1.67; F2 0.34 0.41 3.41; F3 -0.34 -2.78 1.98; Ti(s) -1.37 1.14 -0.15; Ti(s) 1.49 -0.74 -0.18; N(s) 0.81 1.33 0.18; N(s) -0.77 -0.99 0.02; Ti(s) -0.37 -3.14 0.13"}}, "run_times": ["a search for a fragment's poses with the learned potential PET-MAD (99 atoms): 369 s on 16 vCPUs (AMD EPYC).", "a search for a step's saddles with the learned potential PET-MAD (99 atoms): 422 s on 16 vCPUs (AMD EPYC).", "rev-vdW-DF2 search for a saddle and its ends in our DFT code, with the learned potential PET-MAD choosing the steps, 2 runs (99 atoms): 356 to 959 s each on 16 vCPUs (AMD EPYC, Intel Xeon).", "rev-vdW-DF2 relaxation of a slab in our DFT code (96 atoms): 72 s on 16 vCPUs (Intel Xeon).", "rev-vdW-DF2 single point on a slab in our DFT code, with a search for lower electronic states, 3 runs (96 to 99 atoms): 50 to 456 s each on 16 vCPUs (AMD EPYC, Intel Xeon).", "r²SCAN+rVV10 single point on a slab in our DFT code, with a search for lower electronic states, 2 runs (96 to 99 atoms): 131 to 391 s each on 16 vCPUs (AMD EPYC, Intel Xeon).", "optB88-vdW single point on a slab in our DFT code, with a search for lower electronic states, 2 runs (96 to 99 atoms): 105 to 159 s each on 16 vCPUs (Intel Xeon).", "RPBE single point on a slab in our DFT code, with a search for lower electronic states, 2 runs (96 to 99 atoms): 47 to 83 s each on 16 vCPUs (Intel Xeon).", "searches for saddles and their ends with a learned potential, and not DFT (99 atoms): 16 s on one shared H100.", "rev-vdW-DF2 force constants of an adsorbate by finite differences in our DFT code (99 atoms): 209 s on 16 vCPUs (AMD EPYC)."]}